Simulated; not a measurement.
{"formula": "Pd5AgZn4", "space_group": "P4/mmm", "property": "orbital make-up of the electronic states", "method": {"name": "r²SCAN, with Löwdin's projections of the states", "program": "our DFT code", "known_error": "In our tests on 61 crystals, our DFT code and VASP agreed within 0.05 eV on a centre and 1 point on a share nine times in ten, but another choice of orbitals often changes a share by 10 to 60% of itself, and typically moves a centre by 0.1 eV, or by 0.3 for an early metal's d and 0.7 for a metal's p."}, "notes": ["Our DFT code projects the states on free atoms' orbitals, made orthogonal by Löwdin's method, and our own script averages over energy, so counts and shares are approximate.", "A shell's centre is the mean energy of the middle 80% of its filled states, over all its element's atoms, and its marks are the means around their 10% and 90% points. Its count includes its share of the bonds, so a formally empty shell has one too.", "In our tests against measurement (in arXiv:1505.05245 and arXiv:2007.11150), r²SCAN put the d states of Zn and Cd 1.6 to 3.2 eV too high.", "Energies are from the Fermi level, and states are counted down to −12 eV, or −17 for Zn 3d. A shell may have gaps between its marks, so its centre is a mean and needn't be a level. Weight in a distant band can pull a mark far out, and the centre too.", "Densities of states are of both spins, and are converged to about 5%, except beside narrow peaks and in dips. Those at the Fermi level are averaged over about 0.1 eV, so beside a steep edge they take in its tail."], "caution": "Some of these results are doubtful; see the notes after them.", "structure": {"cell": {"a": 2.917, "c": 16.846}, "sites": [["Pd", "1a", 0, 0, 0], ["Pd", "2g", 0, 0, 0.1944], ["Pd", "2g", 0, 0, 0.3843], ["Ag", "1d", 0.5, 0.5, 0.5], ["Zn", "2h", 0.5, 0.5, 0.0975], ["Zn", "2h", 0.5, 0.5, 0.2928]], "relaxed_in": "r²SCAN", "starting_structure": "a calculated one from the Alexandria database"}, "values": {"filled_shells": {"Pd 4d": {"electrons_per_atom": 9.6, "centre_eV": -3.12, "lower_mark_eV": -5.4, "upper_mark_eV": -1.6}, "Ag 4d": {"electrons_per_atom": 9.9, "centre_eV": -4.35, "lower_mark_eV": -5.5, "upper_mark_eV": -2.4}, "Zn 3d": {"electrons_per_atom": 10.0, "centre_eV": -7.45, "lower_mark_eV": -7.8, "upper_mark_eV": -6.6}}, "states_at_the_fermi_level_per_eV_per_atom": 0.22, "mean_states_per_eV_per_atom_in_ranges_from_the_fermi_level": {"−1.5 to 0 eV": 0.38, "−0.3 to 0 eV": 0.22, "0 to 0.3 eV": 0.25, "0 to 1.5 eV": 0.28}, "shares_at_the_fermi_level_percent": {"Pd 4d": 28, "Ag 4d": 2, "Zn 3d": 1, "the rest": 69}, "states_at_the_fermi_level_per_eV_per_atom_of_its_element": {"Pd 4d": 0.12, "Ag 4d": 0.054, "Zn 3d": 0.006}}, "ground_state": {"method": "r²SCAN", "program": "our DFT code", "energy_above_hull_meV_per_atom": 1, "magnetic_order": "none"}, "notes_on_the_results": {"notes": ["Within 1.5 eV of the Fermi level the density of states, per eV and atom and averaged over about 0.1 eV, is highest (1.10) at the lower end of that range. Within 1.5 eV of the Fermi level it is lowest (0.22) at −0.10 eV.", "The rest of the states lies in shells that aren't named, such as most elements' outer s, or in no orbital, as between the atoms. At the Fermi level it is so large that the named shells are a poor description. Most metals' empty p shells aren't projected on, so their neighbours' counts and shares take in part of that weight."]}, "run_times": {"this_property": ["Our DFT code, r²SCAN single point with density of states (10 atoms, 432 k-points, 1,936-point k-mesh for the density of states): 22 s on 16 vCPUs (AMD EPYC)."]}}